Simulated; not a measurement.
{"formula": "Y2Cr2C3", "space_group": "C2/m", "property": "magnetic ground state among collinear orders", "method": {"name": "r²SCAN", "program": "dft", "known_error": "On metals of V to Ni other than oxides and halides in our tests, it told rightly whether a magnet has a net moment or is an antiferromagnet in 82 of 96, made strong magnets' net moments 14% too large on average, and gave moments to 13 of 22 that have no magnetic order. Its competing phases and elements may have used any of our builds. Put on one zero, their energies agreed within 0.13 meV per atom in nine of ten, but about one magnetic run in fifty ended in another state."}, "notes": ["The moments are spins alone, and a site's is that within a sphere whose radius is about 0.4 of its atom's shortest bond.", "A label such as C2 counts that element's sites, in the structure's order.", "A crystal with this formula and space group has been made, but this one began from another, predicted structure, and needn't have the same arrangement of atoms.", "r²SCAN puts the magnetic metals Cr, Fe and Co too low in energy beside many of their compounds, so one that has been made can seem unstable, most of all where that element is among its competing phases.", "Plain r²SCAN's moments in the antiferromagnetic metals that we tested were about right where the measured ones are large, but 1 to 2 μB too high where those are about 2 μB or less. Plain r²SCAN also gives moments, small or large, to many metals that have no magnetic order."], "caution": "Some of these results are doubtful; see the notes after them.", "values": {"magnetic_order": "antiferromagnetic", "kind_of_order_is_decided_in_this_method": true, "net_moment_μB_per_formula_unit": 0.0, "site_moments_μB": {"Cr": [1.6, -1.6], "C2": [0.18, -0.18]}, "list_of_orders": [{"order": "an order that has the ground state's share of opposed spins among its nearest pairs (spins opposed in none of the Cr–Cr pairs at 2.73 Å, all at 3.99 Å and none at 4.81 Å)", "energy_meV_per_magnetic_atom": -53}, {"order": "spins opposed in all of the Cr–Cr pairs at 2.73 Å, none at 3.99 Å and none at 4.81 Å", "energy_meV_per_magnetic_atom": -17.5}, {"order": "spins opposed in none of the Cr–Cr pairs at 2.73 Å, all at 3.99 Å and all at 4.81 Å", "energy_meV_per_magnetic_atom": -5.5}, {"order": "parallel spins", "energy_meV_per_magnetic_atom": 0}]}, "structure": {"cell": {"a": 11.352, "b": 3.356, "c": 5.562, "beta": 113.81}, "sites": [["Y", "4i", 0.3942, 0, 0.1718], ["Cr", "4i", 0.1623, 0, 0.325], ["C", "2a", 0, 0, 0], ["C", "4i", 0.2477, 0, 0.7123]], "relaxed_in": "r²SCAN", "starting_structure": "a guess, made by putting other elements into a structure that a learned potential had relaxed, and scaling its cell"}, "ground_state": {"method": "r²SCAN", "program": "dft", "energy_above_hull_meV_per_atom": 27}, "notes_on_the_results": {"notes": ["By their coarse meshes of k-points, the list's energies can be several meV off.", "The crystal lies 27 meV per atom above another structure of this formula, one from the Materials Project in space group C2/m too but with its atoms arranged differently.", "Spins are parallel out to 3.36 Å, and opposed in all of the Cr–Cr pairs at 3.99 Å and in none at 4.81 Å. The spins form (001) layers 1.8 to 3.3 Å apart, two up and two down.", "This is the lowest state found from 25 collinear starts and from another calculation's result. The list's distances and energies, per Cr, are from rougher runs with fewer k-points, on one structure close to the final one. With the two compared states relaxed and with the full k-points, this state lies 45 meV per Cr below parallel spins. The list leaves out further states.", "The search for the ground state also went on from the structure and moments of another calculation of this crystal, which had ended lower than its usual starts, and whose times aren't counted here. That calculation began from its own structure, in space group C2/m, which may have been a measured one."]}}